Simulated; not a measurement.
{"formula": "IrCu4Zn5", "space_group": "P4/mmm", "property": "electric field gradients and quadrupole couplings", "method": {"name": "r²SCAN", "program": "dft", "known_error": "These runs use's own PAW data, which differ from the ground state's."}, "notes": ["The gradients are for atoms at rest. Vzz is the tensor's principal value of largest size. A coupling is the size of eQVzz/h, for the isotope's tabulated quadrupole moment Q (Stone, IAEA, INDC(NDS)-0833, 2021). A site's number counts its element's sites in the structure's order.", "Spin–orbit coupling is left out, which can move the gradients at and beside Ir. In our tests it moved some heavy elements' by next to nothing, and Bi's in Bi₂Se₃ by over half."], "structure": {"cell": {"a": 2.988, "c": 14.204}, "sites": [["Ir", "1a", 0, 0, 0], ["Cu", "2g", 0, 0, 0.204], ["Cu", "2g", 0, 0, 0.401], ["Zn", "1d", 0.5, 0.5, 0.5], ["Zn", "2h", 0.5, 0.5, 0.1049], ["Zn", "2h", 0.5, 0.5, 0.3034]], "relaxed_in": "r²SCAN", "starting_structure": "a calculated one from the Alexandria database"}, "values": {"sites": {"Ir": {"Vzz_1e21_V_per_m2": 8.75, "asymmetry": 0.0, "Vzz_axis": "along c", "isotope": "191Ir", "quadrupole_coupling_size_MHz": 173, "highest_NQR_line_MHz": 86.3}, "Cu1": {"Vzz_1e21_V_per_m2": -2.06, "asymmetry": 0.0, "isotope": "63Cu", "quadrupole_coupling_size_MHz": 11.0, "highest_NQR_line_MHz": 5.48}, "Cu2": {"Vzz_1e21_V_per_m2": -0.67, "asymmetry": 0.0, "isotope": "63Cu", "quadrupole_coupling_size_MHz": 3.54, "highest_NQR_line_MHz": 1.77}, "Zn1": {"Vzz_1e21_V_per_m2": -0.76, "asymmetry": 0.0, "isotope": "67Zn", "quadrupole_coupling_size_MHz": 2.25, "highest_NQR_line_MHz": 0.676}, "Zn2": {"Vzz_1e21_V_per_m2": 0.48, "asymmetry": 0.0, "isotope": "67Zn", "quadrupole_coupling_size_MHz": 1.41, "highest_NQR_line_MHz": 0.424}, "Zn3": {"Vzz_1e21_V_per_m2": -0.49, "asymmetry": 0.0, "isotope": "67Zn", "quadrupole_coupling_size_MHz": 1.45, "highest_NQR_line_MHz": 0.436}}}, "ground_state": {"method": "r²SCAN", "program": "dft", "energy_above_hull_meV_per_atom": 37, "magnetic_order": "none"}, "notes_on_the_results": {"notes": ["By Löwdin's projections in the DFT code, Ir's d orbitals hold 8.53 electrons, and dxy + dx²−y² − (dxz + dyz)/2 − dz² is −0.08, with z along the axis of Vzz. These counts move charge from anions to cations, so they compare only between sites with like neighbours, and to about 0.03 electron. A positive imbalance makes Vzz more positive, but uneven p orbitals, which aren't counted, often outweigh it.", "The gradient at Ir is less sure than the known error says.", "At Cu1, Cu2, Zn1, Zn2 and Zn3, a coarser mesh of k-points may change the gradient by up to a quarter, or by 0.04 × 10²¹ V/m² where it is small."]}, "run_times": {"this_property": ["r²SCAN single point with electric field gradients (10 atoms, 2,888 k-points): 77 s on 4 vCPUs (Intel Xeon).", "r²SCAN single point with electric field gradients on a coarser k-mesh as a check (10 atoms, 1,452 k-points): 42 s on 4 vCPUs (Intel Xeon).", "r²SCAN single point (10 atoms, 676 k-points): 30 s on 4 vCPUs (AMD EPYC).", "Together these used 9.9 vCPU-minutes."]}}